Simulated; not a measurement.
{"formula": "Al2GeO4F2", "space_group": "Pnma", "property": "Seebeck coefficient against doping and temperature", "of": {"carriers": "holes"}, "method": {"name": "Boltzmann equation at a constant relaxation time, on HSE06's bands with spin–orbit coupling, as our own script fitted them to its levels and r²SCAN's", "program": "The DFT code and BoltzTraP2 26.3.1", "known_error": "In our only tests with gaps over 1 eV in r²SCAN, on three oxides and TiCoSb, whose gaps reach 2.2 eV, it fell short of all 14 measured coefficients, typically by a third. Our checks add no k-points between the lines that a note describes, so a value can occasionally be off by several times what they show, above all where many bands cross near an edge, as in a supercell."}, "notes": ["Each mass is that of one parabolic band with as many holes and the same conductivity or Seebeck coefficient.", "The values without an axis are for grains of all orientations side by side.", "While one sign of carrier conducts, the coefficient depends on how the relaxation time changes with energy, and not on its length. The second set of values has scattering in proportion to the density of states, which in doped crystals missed measurements by more, nearly always falling short, and sometimes had the wrong sign.", "The highest power factor is sought among the dopings of 10¹⁷ to 10²¹ per cm³ that give the coefficient the carriers' own sign, and leave the Fermi level within 0.5 eV of the gap.", "Doping only moves the Fermi level in the static crystal's bands, which is crude at 10²¹ per cm³. Phonon drag and polarons are left out, and whether the crystal can be so doped or so heated isn't calculated.", "The remaining notes are on the crystal's structure and ground state.", "The gap in r²SCAN is typically 20 to 30% too narrow, by our tests."], "values": {"net_doping_per_cm3": [1e+18, 1e+19, 1e+20, 1e+21], "seebeck_coefficient_microvolt_per_K": {"300 K": [615, 418, 228, 78], "600 K": [710, 512, 316, 136], "900 K": [761, 563, 366, 177]}, "seebeck_coefficient_with_scattering_by_density_of_states_microvolt_per_K": {"300 K": [558, 360, 173, 32], "600 K": [647, 449, 254, 76], "900 K": [699, 501, 304, 115]}, "seebeck_coefficient_by_axis_microvolt_per_K": {"a": {"300 K": [626, 429, 238, 80], "600 K": [718, 520, 323, 142], "900 K": [770, 572, 374, 185]}, "b": {"300 K": [623, 426, 235, 80], "600 K": [717, 519, 323, 143], "900 K": [773, 575, 378, 190]}, "c": {"300 K": [611, 413, 223, 77], "600 K": [705, 507, 311, 133], "900 K": [755, 556, 359, 169]}}, "conductivity_over_relaxation_time_1e18_per_ohm_m_s": {"300 K": [0.013, 0.13, 1.2, 10], "600 K": [0.01, 0.1, 1.0, 8.5], "900 K": [0.0079, 0.079, 0.78, 6.8]}, "conductivity_over_relaxation_time_by_axis_1e18_per_ohm_m_s": {"a": {"300 K": [0.0049, 0.049, 0.49, 4.5], "600 K": [0.0043, 0.043, 0.42, 3.7], "900 K": [0.0034, 0.034, 0.34, 3.0]}, "b": {"300 K": [0.0079, 0.079, 0.78, 7.1], "600 K": [0.0068, 0.068, 0.67, 5.9], "900 K": [0.0055, 0.055, 0.54, 4.9]}, "c": {"300 K": [0.025, 0.25, 2.4, 19], "600 K": [0.019, 0.19, 1.9, 16], "900 K": [0.015, 0.15, 1.4, 12]}}, "fermi_level_below_the_valence_band_top_eV": {"300 K": [-0.12, -0.06, 0.01, 0.12], "600 K": [-0.3, -0.18, -0.06, 0.09], "900 K": [-0.52, -0.34, -0.16, 0.04]}, "conductivity_mass_in_electron_masses": {"300 K": [2.2, 2.2, 2.3, 2.8], "600 K": [2.8, 2.8, 2.8, 3.3], "900 K": [3.6, 3.6, 3.6, 4.1]}, "seebeck_mass_in_electron_masses": {"300 K": [2.6, 2.6, 2.6, 2.7], "600 K": [2.7, 2.7, 2.7, 2.7], "900 K": [2.7, 2.7, 2.7, 2.6]}, "highest_power_factor_over_relaxation_time_1e10_W_per_m_K2_s": {"300 K": 7.7, "600 K": 16, "900 K": 21}, "doping_at_that_power_factor_per_cm3": {"300 K": 3e+20, "600 K": 7e+20, "900 K": 1e+21}, "seebeck_coefficient_at_that_power_factor_microvolt_per_K": {"300 K": 140, "600 K": 166, "900 K": 180}, "gap_of_these_bands_eV": 6.47}, "structure": {"cell": {"a": 8.988, "b": 8.529, "c": 4.758}, "sites": [["Al", "8d", 0.131, 0.082, 0.093], ["Ge", "4c", 0.4399, 0.25, 0.9003], ["O", "4c", 0.0345, 0.25, 0.2786], ["O", "4c", 0.2462, 0.25, 0.9563], ["O", "8d", 0.0088, 0.5838, 0.2063], ["F", "8d", 0.249, 0.5534, 0.8959]], "relaxed_in": "r²SCAN", "starting_structure": "a measured one from the Crystallography Open Database"}, "ground_state": {"method": "r²SCAN", "program": "dft", "energy_above_hull_meV_per_atom": 0, "magnetic_order": "none"}, "notes_on_the_results": {"notes": ["The bands are r²SCAN's, corrected by a fit to HSE06's own levels at 38 k-points. Near the edges the fit misses a point that is left out of it by about 3 meV, on average.", "The bands have a gap of 6.47 eV, against a gap of 5.23 eV in r²SCAN with spin–orbit coupling.", "Within 0.3 eV of their top, the valence bands have maxima at Γ (one valley), at the zone-boundary point k = (0.5, 0, 0) (one valley, 0.08 eV lower), at the zone-boundary point k = (0.5, 0.5, 0) (one valley, 0.24 eV lower) and at a point near k = (0, 0.33, 0) (2 valleys, 0.25 eV lower). Here k is in the reciprocal axes of the conventional cell. Valleys with a barrier of under 15 meV between them count as one. Where two bands cross, the interpolation can make the crossing look like a valley.", "The sums count the calculated bands' states within 1.2 eV of the band edges, with BoltzTraP2's limit on the Fermi function's argument (fd._FD_XMAX) set to 60. For the second set, our script finds the mean squared velocity at each energy in bins of 0.005 meV, on up to eight randomly shifted k-meshes.", "BoltzTraP2 interpolated the bands from 274 k-points that symmetry leaves distinct, and misses further points near the edges by about 1 meV. The crystal's lattice planes lie up to 9.0 Å apart, so each k-point near a band edge was put on a line of 12 across the zone, at right angles to those planes. As a check, the sums were repeated with lines of half as many, and with a Fourier series that is smoother from one line to the next, each time with other random shifts. That changes the given tables of Seebeck coefficients and conductivities by 5% or less, with a coefficient's size taken as at least 86 μV/K and at most 500."]}, "run_times": {"this_property": ["r²SCAN+SOC single point with band energies, 5 runs (36 atoms, 24 k-points): from 22 s (bands at 8 k-points) to 51 s (bands at 37 k-points) on 16 vCPUs (AMD EPYC), summing to 3.1 min.", "Gaussian-process model of a hybrid's correction to the bands, 3 runs: 1 to 2 s each on 4 vCPUs (AMD EPYC), summing to 4 s.", "HSE06+SOC single point with band energies, 5 runs (36 atoms, 12 k-points, bands at 6 k-points, light settings): 86 s to 1.8 min each on 32 vCPUs (AMD EPYC), summing to 8.1 min.", "r²SCAN+SOC single point with band energies, 3 runs (36 atoms, 24 k-points): from 53 s (bands at 57 k-points) to 4.9 min (bands at 58 k-points) on 16 vCPUs (Intel Xeon), summing to 7.7 min.", "BoltzTraP2, band interpolation and Boltzmann transport, 3 runs (36 atoms, 17 bands): from 31 s (190 irreducible k-points) to 34 s (274 irreducible k-points) on 4 vCPUs (AMD EPYC), summing to 96 s.", "BoltzTraP2, band interpolation and search for valleys (36 atoms, 17 bands, 107 irreducible k-points): 4 s on 4 vCPUs (AMD EPYC).", "Together these used 7.3 vCPU-hours."]}}